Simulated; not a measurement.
{"formula": "Na2(NH3)8P3H3", "space_group": "P2_1/m", "property": "Bader charges", "method": {"name": "r²SCAN+rVV10, with Bader's analysis of the density", "program": "our DFT code", "known_error": "In our tests on over 100 crystals, our DFT code's and VASP's mean charges of an element differed by 0.01 e in the median, and by about 0.3 e at most, in perchlorates, where our DFT code's match a calculation with all the electrons."}, "notes": ["Sites are numbered by element in the order of the structure's list, and are given only where an element's atoms differ by 0.05 e or more.", "A Bader charge is not an oxidation state: in a salt it's usually smaller, and in an alloy it also counts how the atoms share the space.", "Our own script averages the atoms' charges, and gives any maximum of the density on a bond between two like atoms of a non-metal or metalloid to those atoms.", "The remaining notes are on the crystal's structure and ground state.", "In a crystal of molecules, the gap in r²SCAN+rVV10 was typically 35 to 45% narrower than by G₀W₀ in our tests."], "structure": {"cell": {"a": 7.223, "b": 10.07, "c": 10.408, "beta": 95.47}, "sites": [["Na", "2e", 0.1253, 0.25, 0.0024], ["Na", "2e", 0.1637, 0.25, 0.5483], ["P", "2e", 0.4853, 0.25, 0.2583], ["P", "4f", 0.333, 0.0668, 0.2026], ["N", "2e", 0.4221, 0.25, 0.7208], ["N", "2e", 0.783, 0.25, 0.9943], ["N", "2e", 0.8674, 0.25, 0.6548], ["N", "2e", 0.9847, 0.25, 0.3328], ["N", "4f", 0.1458, 0.0611, 0.8501], ["N", "4f", 0.2393, 0.0095, 0.5358], ["H", "2e", 0.3526, 0.25, 0.8012], ["H", "2e", 0.4537, 0.25, 0.3915], ["H", "2e", 0.7248, 0.25, 0.0799], ["H", "2e", 0.7625, 0.25, 0.5823], ["H", "2e", 0.844, 0.25, 0.3084], ["H", "4f", 0.0353, 0.0019, 0.8655], ["H", "4f", 0.035, 0.1704, 0.2862], ["H", "4f", 0.1577, 0.6693, 0.2902], ["H", "4f", 0.1385, 0.0747, 0.7529], ["H", "4f", 0.1469, 0.5665, 0.5373], ["H", "4f", 0.263, 0.0066, 0.8725], ["H", "4f", 0.2715, 0.6697, 0.0554], ["H", "4f", 0.2907, 0.0052, 0.4477], ["H", "4f", 0.3476, 0.513, 0.6026], ["H", "4f", 0.4441, 0.0378, 0.0995], ["H", "4f", 0.5054, 0.1679, 0.7281]], "relaxed_in": "r²SCAN+rVV10", "starting_structure": "a measured one from the Crystallography Open Database"}, "values": {"mean_charges_e": {"Na": 0.87, "P": 0.06, "N": -1.18, "H": 0.28}, "charges_of_unlike_sites_e": {"P1": 0.36, "P2": -0.09, "H1": 0.37, "H2": -0.54, "H3": 0.39, "H4": 0.37, "H5": 0.39, "H6": 0.38, "H7": 0.38, "H8": 0.38, "H9": 0.38, "H10": 0.39, "H11": 0.38, "H12": 0.38, "H13": 0.38, "H14": 0.39, "H15": -0.54, "H16": 0.38}, "mean_basin_volumes_Å3": {"Na": 9.4, "P": 26.3, "N": 18.5, "H": 4.8}}, "ground_state": {"method": "r²SCAN+rVV10", "program": "our DFT code", "energy_above_hull_meV_per_atom": 0, "magnetic_order": "none"}, "notes_on_the_results": {"notes": ["The remaining notes are on the crystal's structure and ground state.", "Its volume ends 7% smaller than in the measured structure from which it began. The calculation leaves out thermal and zero-point expansion."]}, "run_times": {"this_property": ["Our DFT code, r²SCAN+rVV10 single point with Bader charges (80 atoms, 54 k-points): 28 s on 16 vCPUs (AMD EPYC)."]}}